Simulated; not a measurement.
{"formula": "Cs3Au2Br11", "space_group": "P2_1/c", "property": "effective masses", "method": {"name": "r²SCAN+rVV10 without spin–orbit coupling or phonons, as the bare bands' conductivity masses, averaged over each edge's carriers at 300 K", "program": "The DFT code and BoltzTraP2 26.3.1"}, "notes": ["A carrier's mass is the harmonic mean over directions.", "The distance to the next band is the least at one k-point, among the states within 0.1 eV of the edge.", "A density-of-states mass gives the effective density of states at 300 K, and can lie under the conductivity mass where a band isn't parabolic.", "Spin–orbit coupling on its heavy atoms can change the masses markedly.", "Spin–orbit coupling splits a degenerate valence top, and can make the holes' density-of-states mass lighter.", "Coordinates of k are in the reciprocal axes of the conventional cell.", "The remaining notes are on the crystal's structure and ground state.", "In our tests on compounds of Rh, Ir, Pd, Pt or Au with oxygen or a halogen, the gap in r²SCAN+rVV10 was typically 30 to 50% narrower than HSE06's, which may itself be too wide."], "caution": "Some of these results are doubtful; see the notes after them.", "values": {"electron_mass_mₑ": 2.6, "electron_masses_by_direction_mₑ": {"at 24° from the normal to the bc plane": 2.1, "at 2° from [10−1]": 3.0, "along b": 3.1}, "electron_density_of_states_mass_mₑ": 2.0, "effective_density_of_conduction_states_at_300_K_per_cm3": 7.2e+19, "conduction_bottom_at": "zone-boundary point k = (0.5, 0, 0)", "distance_to_the_next_conduction_band_eV": 0.0, "hole_mass_mₑ": 14, "hole_masses_by_direction_mₑ": {"along a": 6.5, "along b": 24, "normal to the ab plane": 43}, "hole_density_of_states_mass_mₑ": 14, "effective_density_of_valence_states_at_300_K_per_cm3": 1.3e+21, "valence_top_at": "zone-boundary point k = (0, 0.5, 0)", "distance_to_the_next_valence_band_eV": 0.0}, "structure": {"cell": {"a": 7.619, "b": 15.899, "c": 18.333, "beta": 93.95}, "sites": [["Cs", "4e", 0.2381, 0.0186, 0.4024], ["Cs", "4e", 0.2557, 0.1335, 0.9257], ["Cs", "4e", 0.2544, 0.7292, 0.3267], ["Au", "4e", 0.2443, 0.5027, 0.6706], ["Au", "4e", 0.2619, 0.688, 0.0682], ["Br", "4e", 0.0131, 0.5637, 0.7405], ["Br", "4e", 0.018, 0.0665, 0.0899], ["Br", "4e", 0.0241, 0.7025, 0.1505], ["Br", "4e", 0.069, 0.1712, 0.5677], ["Br", "4e", 0.2381, 0.2364, 0.6812], ["Br", "4e", 0.2559, 0.6601, 0.5436], ["Br", "4e", 0.262, 0.5365, 0.0926], ["Br", "4e", 0.4016, 0.1941, 0.2924], ["Br", "4e", 0.471, 0.5744, 0.7492], ["Br", "4e", 0.4741, 0.0571, 0.0982], ["Br", "4e", 0.5002, 0.6715, 0.9858]], "relaxed_in": "r²SCAN+rVV10", "starting_structure": "a measured one from the Crystallography Open Database"}, "ground_state": {"method": "r²SCAN+rVV10", "program": "dft", "energy_above_hull_meV_per_atom": 0, "magnetic_order": "none"}, "notes_on_the_results": {"notes": ["Two bands meet at the valence top, to within 5 meV.", "HSE06 puts the valence top at Γ, so the holes' masses may differ from these."], "on_the_method": {"known_error": "We have no test on bands as narrow as its holes', whose masses depend strongly on the functional, and whose real carriers often hop as small polarons."}}, "run_times": {"this_property": ["r²SCAN+rVV10 single point with band energies, 8 runs (64 atoms, 4 k-points): from 9 s (bands at 1 k-point) to 11 min (bands at 160 k-points) on 16 vCPUs, summing to 43 min.", "BoltzTraP2, band interpolation and Boltzmann transport (64 atoms, 36 bands, 147 irreducible k-points): 4 s on 4 vCPUs (AMD EPYC).", "Together these used 11 vCPU-hours."]}}